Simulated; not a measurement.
{"formula": "Ba2SrPt7B2", "space_group": "R-3m", "property": "electric field gradients and quadrupole couplings", "method": {"name": "r²SCAN", "program": "dft", "known_error": "These runs use's own PAW data, which differ from the ground state's."}, "notes": ["The gradients are for atoms at rest. Vzz is the tensor's principal value of largest size. A coupling is the size of eQVzz/h, for the isotope's tabulated quadrupole moment Q (Stone, IAEA, INDC(NDS)-0833, 2021). A site's number counts its element's sites in the structure's order.", "Spin–orbit coupling is left out, which can move the gradients at and beside Pt. In our tests it moved some heavy elements' by next to nothing, and Bi's in Bi₂Se₃ by over half."], "caution": "Some of these results are doubtful; see the notes after them.", "values": {"sites": {"Ba": {"Vzz_1e21_V_per_m2": -2.15, "asymmetry": 0.0, "isotope": "137Ba", "quadrupole_coupling_size_MHz": 12.2, "highest_NQR_line_MHz": 6.12}, "Sr": {"Vzz_1e21_V_per_m2": 11.3, "asymmetry": 0.0, "isotope": "87Sr", "quadrupole_coupling_size_MHz": 83.0, "highest_NQR_line_MHz": 13.8}, "Pt1": {"Vzz_1e21_V_per_m2": -26.6, "asymmetry": 0.0, "Vzz_axis": "along c"}, "Pt2": {"Vzz_1e21_V_per_m2": 18.2, "asymmetry": 1.0}, "B": {"Vzz_1e21_V_per_m2": -0.17, "asymmetry": 0.0, "isotope": "11B", "quadrupole_coupling_size_MHz": 0.168, "highest_NQR_line_MHz": 0.084}}}, "structure": {"cell": {"a": 5.642, "c": 23.687}, "sites": [["Ba", "6c", 0, 0, 0.1432], ["Sr", "3a", 0, 0, 0], ["Pt", "3b", 0, 0, 0.5], ["Pt", "18h", 0.1645, 0.8355, 0.3958], ["B", "6c", 0, 0, 0.3302]], "relaxed_in": "r²SCAN", "starting_structure": "a calculated one from the Open Quantum Materials Database"}, "ground_state": {"method": "r²SCAN", "program": "dft", "energy_above_hull_meV_per_atom": 0, "magnetic_order": "none"}, "notes_on_the_results": {"notes": ["By Löwdin's projections in the DFT code, Pt1's d orbitals hold 9.09 electrons, and dxy + dx²−y² − (dxz + dyz)/2 − dz² is +0.13, with z along the axis of Vzz; Pt2's d orbitals hold 8.92 electrons, and dxy + dx²−y² − (dxz + dyz)/2 − dz² is −0.17, with z along the axis of Vzz. These counts move charge from anions to cations, so they compare only between sites with like neighbours, and to about 0.03 electron. A positive imbalance makes Vzz more positive, but uneven p orbitals, which aren't counted, often outweigh it.", "The gradient at Pt1 and Pt2 is what is left of large parts that cancel.", "At Ba, Sr and B, a coarser mesh of k-points may change the gradient by up to a quarter, or by 0.04 × 10²¹ V/m² where it is small.", "We haven't compared a gradient at Pt1 and Pt2 with measurement, so the known error doesn't cover it.", "Where the asymmetry is near 1, Vzz's sign and axis say little."]}, "run_times": {"this_property": ["r²SCAN single point with electric field gradients (12 atoms, 1,323 k-points): 3.3 min on 4 vCPUs (Intel Xeon).", "r²SCAN single point with electric field gradients on a coarser k-mesh as a check (12 atoms, 500 k-points): 16 s on 4 vCPUs (Intel Xeon).", "r²SCAN single point (12 atoms, 500 k-points): 27 s on 4 vCPUs (AMD EPYC).", "Together these used 16 vCPU-minutes."]}}